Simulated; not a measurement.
{"formula": "SrScPd2", "space_group": "P4/mmm", "property": "electric field gradients and quadrupole couplings", "method": {"name": "r²SCAN", "program": "our DFT code", "known_error": "In our tests on 74 crystals, 83 quadrupole couplings of various elements lay typically 10% from the measured ones, and within 25% four times in five, though small ones can be far off."}, "notes": ["The gradients are for atoms at rest. Vzz is the tensor's principal value of largest size. A coupling is the size of eQVzz/h, for the isotope's tabulated quadrupole moment Q (Stone, IAEA, INDC(NDS)-0833, 2021).", "The gradient at Pd is what is left of large parts that cancel. In our repeats of gradients over 0.3 × 10²¹ V/m² that passed our other checks, our DFT code's and VASP's sizes differed by over a quarter at 3 of 36 sites of Pd and 12 of 55 of Pt."], "caution": "Some of these results are doubtful; see the notes after them.", "structure": {"cell": {"a": 3.428, "c": 7.27}, "sites": [["Sr", "1a", 0, 0, 0], ["Sc", "1b", 0, 0, 0.5], ["Pd", "2h", 0.5, 0.5, 0.3013]], "relaxed_in": "r²SCAN", "starting_structure": "a calculated one from the Alexandria database"}, "values": {"sites": {"Sr": {"Vzz_1e21_V_per_m2": -6.58, "asymmetry": 0.0, "isotope": "87Sr", "quadrupole_coupling_size_MHz": 48.5, "highest_NQR_line_MHz": 8.09}, "Sc": {"Vzz_1e21_V_per_m2": 1.92, "asymmetry": 0.0, "Vzz_axis": "along c", "isotope": "45Sc", "quadrupole_coupling_size_MHz": 10.2, "highest_NQR_line_MHz": 2.19}, "Pd": {"Vzz_1e21_V_per_m2": -2.2, "asymmetry": 0.0, "isotope": "105Pd", "quadrupole_coupling_size_MHz": 35.0, "highest_NQR_line_MHz": 10.5}}}, "ground_state": {"method": "r²SCAN", "program": "our DFT code", "energy_above_hull_meV_per_atom": 39, "magnetic_order": "none"}, "notes_on_the_results": {"notes": ["At Sr and Pd, a coarser mesh of k-points may change the gradient by up to a quarter, or by 0.04 × 10²¹ V/m² where it is small."]}, "run_times": {"this_property": ["Our DFT code, r²SCAN single point with electric field gradients (4 atoms, 11,638 k-points): 19 s on 16 vCPUs (Intel Xeon).", "Our DFT code, r²SCAN single point with electric field gradients (4 atoms, 4,624 k-points): 25 s on 4 vCPUs (AMD EPYC).", "Together these used 6.7 vCPU-minutes."]}}